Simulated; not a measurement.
{"formula": "NbFeSb", "space_group": "F-43m", "property": "point defect", "of": {"defect": "Ge on Sb's site"}, "method": {"name": "HSE06 supercell at one k-point, with the atoms held where r²SCAN left them after a search in PBEsol, and corrected for its size", "program": "VASP 6.6.1, with our DFT code for the band gap and the permittivities, and pydefect 0.10.1 for the correction"}, "notes": ["Charges from +1 to −1 were calculated, in a supercell of 48 atoms whose images lie 10.3 Å apart. There, at one mean-value k-point, away from Γ, VASP relaxed nine defect structures with PBEsol, and then, with r²SCAN, the best at each charge that the defect held. A relaxation stops, often at its first step in the second functional, once it is predicted to gain under 4 meV more in the first or 8 meV in the second, and that gain is counted. One that runs out of steps may have up to 50 meV left. The size correction (after Kumagai and Oba) uses a static permittivity of 41.", "HSE06 may make the gap of a non-magnetic compound of Fe far too wide, as it does pyrite's by over 1 eV, so levels may lie nearer one edge or both than is given."], "caution": "Some of these results are doubtful; see the notes after them.", "values": {"host_band_gap_eV": 1.26, "stable_charges": null, "transition_levels": null}, "structure": {"cell": {"a": 5.925}, "sites": [["Nb", "4a", 0, 0, 0], ["Fe", "4c", 0.25, 0.25, 0.25], ["Sb", "4b", 0.5, 0.5, 0.5]], "relaxed_in": "r²SCAN", "starting_structure": "a calculated one from the Materials Project"}, "ground_state": {"method": "r²SCAN", "program": "our DFT code", "energy_above_hull_meV_per_atom": 0, "magnetic_order": "none"}, "notes_on_the_results": {"notes": ["VASP then ran HSE06 on two of the defect's structures and on the perfect cell, with the atoms held. Those are the states that were stable in r²SCAN or might become so, and the hybrid hasn't tested any other charge. The valence-band top is the perfect cell's highest level, moved by r²SCAN's step from its k-point to the true top, and the gap of 1.3 eV is HSE06's by our DFT code. These values leave out spin–orbit coupling, which hardly changes the ground state's gap.", "The defect seems to be neutral at every Fermi level, with no level found in the gap. No positive state was found to be stable in the gap. No negative state was found to be stable in the gap.", "Counting from the valence-band top, the study from r²SCAN's energies, in the same gap, has (0/−1) shallow, under 0.01 eV from the valence-band top by a hydrogen-like model.", "At a charge of 0, with one unpaired electron, it has 4 Fe at 2.53 Å and 6 Nb at 2.89 Å, where Sb had 4 Fe at 2.57 Å and 6 Nb at 2.96 Å.", "At a charge of 0 the host's own atoms have taken moments in the hybrid, which the runs without spin lack. That can make it far too stable, so these levels and energies can't be trusted.", "In our runs such a defect very seldom keeps an odd electron at every Fermi level, so another stable charge and its level may well have been missed. Only the nearest neighbours are listed, so longer bonds may be left out.", "The remaining notes are on the crystal's structure and ground state.", "Without spin–orbit coupling, a narrow gap in r²SCAN of a compound of Sb, Te, Hg or Tl can be too wide as well as too narrow."], "on_the_method": {"known_error": "Only two deep acceptors' levels were checked, which were 0.06 and 0.13 eV deeper than measured."}}, "run_times": {"this_property": ["Our DFT code, r²SCAN single point (3 atoms, 6×6×6 k-mesh): 4 s on 4 vCPUs (AMD EPYC).", "Our DFT code, HSE06 single point with band energies (3 atoms, 7×7×7 k-mesh, bands at 4 k-points): 35 s on 16 vCPUs (AMD EPYC).", "Our DFT code, r²SCAN single point with band energies (3 atoms, 7×7×7 k-mesh, bands at 4 k-points): 4 s on 4 vCPUs (AMD EPYC).", "Our DFT code, r²SCAN DFPT Γ-point phonons, permittivity and Born charges with their ground state (3 atoms, 432 k-points, further k-points of its own for the field's response): 15 s on 4 vCPUs (AMD EPYC).", "pydefect, finite-size charge corrections, 8 runs: 2 s each on 4 vCPUs, summing to 16 s.", "Its runs, timed or not, include those on the perfect crystal, and the semilocal search for the defect's structures."]}}